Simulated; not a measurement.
{"series": "Responses to fields and strains: ZrO2 with 2 Sr on cation sites and 2 anion vacancies, in a cell of 32 formula units, as a (111) film", "what_changes": "the strain", "about": "These values are gathered from the members' own records, and the series may have further members that aren't given here. A pair of members is compared in the methods that have both. The methods disagree on it if two put it in opposite orders, each by more than any stated margin, and it's otherwise too close to tell if one is within that margin. Signs are counted likewise. A percentage is null where the mean size is within the margin. Agreement between methods doesn't show that they're right.", "quantities": [{"quantity": "the polar phase's static permittivity normal to the film", "methods_and_checks": ["DFT, for one domain at 0 K, from structures that the learned potential PET-MAD proposed. Each functional has its own relaxations. Against measurements, the static permittivity of stress-free cells in r²SCAN+rVV10 had errors of −31 to +145% (8 values) in HfO2 and its alloys and −11 to +27% (6 values) in ZrO2 and its alloys."], "members": [{"member": "-2%", "note": "In LDA the polar cell lies 30% of the way from the pure phase to the tetragonal phase, so its piezoelectric constants can be far from an undistorted one's.", "r²SCAN+rVV10": 30.0, "r²SCAN": 30.4, "PBEsol": 32.3, "LDA": 32.1}, {"member": "0%", "r²SCAN+rVV10": 26.7, "r²SCAN": 28.0, "PBEsol": 28.2, "LDA": 26.4}, {"member": "2%", "note": "No value in r²SCAN+rVV10. It relaxed to a structure nearer to the tetragonal phase."}], "agreement": {"margin": 0.3, "all methods": {"on_each_member's_sign": {"agree": 2, "disagree": 0}, "on_each_pair's_order": {"agree": 1, "disagree": 0}}, "r²SCAN against r²SCAN+rVV10": {"on_each_member's_sign": {"agree": 2, "disagree": 0}, "on_each_pair's_order": {"agree": 1, "disagree": 0}, "mean_difference": 0.85, "mean_absolute_difference_as_percent_of_the_mean_size": 3.0, "mean_absolute_difference_in_changes_between_members_as_percent_of_their_mean_size": 27.3}, "PBEsol against r²SCAN+rVV10": {"on_each_member's_sign": {"agree": 2, "disagree": 0}, "on_each_pair's_order": {"agree": 1, "disagree": 0}, "mean_difference": 1.9, "mean_absolute_difference_as_percent_of_the_mean_size": 6.7, "mean_absolute_difference_in_changes_between_members_as_percent_of_their_mean_size": 24.2}, "LDA against r²SCAN+rVV10": {"on_each_member's_sign": {"agree": 2, "disagree": 0}, "on_each_pair's_order": {"agree": 1, "disagree": 0}, "mean_difference": 0.9, "mean_absolute_difference_as_percent_of_the_mean_size": 4.2, "mean_absolute_difference_in_changes_between_members_as_percent_of_their_mean_size": 72.7}}}, {"quantity": "the polar phase's e33, in C/m²", "methods_and_checks": ["DFT, for one domain at 0 K, from structures that the learned potential PET-MAD proposed. Each functional has its own relaxations. Signs are for an axis along the polarisation, as counted from the fluorite structure. This quantity wasn't checked against measurements in HfO2 or ZrO2."], "members": [{"member": "-2%", "note": "In LDA the polar cell lies 30% of the way from the pure phase to the tetragonal phase, so its piezoelectric constants can be far from an undistorted one's.", "r²SCAN": -1.4, "PBEsol": -1.56, "LDA": -0.71}, {"member": "0%", "r²SCAN": -1.36, "PBEsol": -1.44, "LDA": -1.72}, {"member": "2%", "note": "No value in r²SCAN+rVV10. It relaxed to a structure nearer to the tetragonal phase."}]}, {"quantity": "the polar phase's d33 with its plane clamped, in pm/V", "methods_and_checks": ["DFT, for one domain at 0 K, from structures that the learned potential PET-MAD proposed. Each functional has its own relaxations. Signs are for an axis along the polarisation, as counted from the fluorite structure. This quantity wasn't checked against measurements in HfO2 or ZrO2."], "members": [{"member": "-2%", "note": "In LDA the polar cell lies 30% of the way from the pure phase to the tetragonal phase, so its piezoelectric constants can be far from an undistorted one's.", "r²SCAN": -6.52, "PBEsol": -6.6, "LDA": -2.23}, {"member": "0%", "r²SCAN": -4.49, "PBEsol": -3.59, "LDA": -2.8}, {"member": "2%", "note": "No value in r²SCAN+rVV10. It relaxed to a structure nearer to the tetragonal phase."}]}, {"quantity": "the tetragonal phase's static permittivity normal to the film, with its fourfold axis at about 55° to the film's normal", "methods_and_checks": ["DFT, for one domain at 0 K, from structures that the learned potential PET-MAD proposed. Each functional has its own relaxations. Against measurements, the static permittivity of stress-free cells in r²SCAN+rVV10 had errors of −31 to +145% (8 values) in HfO2 and its alloys and −11 to +27% (6 values) in ZrO2 and its alloys."], "members": [{"member": "-2%", "note": "In r²SCAN+rVV10, r²SCAN and PBEsol the tetragonal cell has distorted with the cell's own period, and only 49 to 71% of the Hf and Zr that could have eight bonds keep them. That can halve its permittivity. The other methods are in a less distorted form. The tetragonal phase's ions don't respond linearly to fields of ±1 MV/cm in r²SCAN+rVV10, so its linear values may hold only for much smaller ones.", "r²SCAN+rVV10": 35.6, "r²SCAN": 28.2, "PBEsol": 80.9, "LDA": 34.7}, {"member": "0%", "r²SCAN+rVV10": 35.3, "r²SCAN": 39.5, "PBEsol": 36.1, "LDA": 31.9}, {"member": "2%", "note": "In r²SCAN+rVV10, r²SCAN and PBEsol the tetragonal cell has distorted with the cell's own period, and only 22 to 71% of the Hf and Zr that could have eight bonds keep them. That can halve its permittivity. The tetragonal phase's ions don't respond linearly to fields of ±1 MV/cm in r²SCAN+rVV10, so its linear values may hold only for much smaller ones. The tetragonal phase's atoms moved further after its cell was relaxed, which leaves a stress of 0.9 GPa in PBEsol.", "r²SCAN+rVV10": 26.7, "r²SCAN": 25.3, "PBEsol": 25.4, "LDA": 26.2}], "agreement": {"margin": 0.3, "all methods": {"on_each_member's_sign": {"agree": 3, "disagree": 0}, "on_each_pair's_order": {"agree": 2, "disagree": 1}}, "r²SCAN against r²SCAN+rVV10": {"on_each_member's_sign": {"agree": 3, "disagree": 0}, "on_each_pair's_order": {"agree": 2, "disagree": 0, "too_close_to_tell": 1}, "mean_difference": -1.53, "mean_absolute_difference_as_percent_of_the_mean_size": 13.3, "mean_absolute_difference_in_changes_between_members_as_percent_of_their_mean_size": 130.3}, "PBEsol against r²SCAN+rVV10": {"on_each_member's_sign": {"agree": 3, "disagree": 0}, "on_each_pair's_order": {"agree": 2, "disagree": 0, "too_close_to_tell": 1}, "mean_difference": 14.9, "mean_absolute_difference_as_percent_of_the_mean_size": 48.6, "mean_absolute_difference_in_changes_between_members_as_percent_of_their_mean_size": 523.6}, "LDA against r²SCAN+rVV10": {"on_each_member's_sign": {"agree": 3, "disagree": 0}, "on_each_pair's_order": {"agree": 2, "disagree": 0, "too_close_to_tell": 1}, "mean_difference": -1.6, "mean_absolute_difference_as_percent_of_the_mean_size": 4.9, "mean_absolute_difference_in_changes_between_members_as_percent_of_their_mean_size": 32.6}}}]}